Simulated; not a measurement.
{"formula": "NbWFe4", "space_group": "P-3m1", "property": "plasma frequency and Fermi velocity", "method": {"name": "r²SCAN", "program": "The DFT code and BoltzTraP2 26.3.1", "known_error": "In our tests on 28 metals, its plasma frequencies missed the measured ones by 13% in the median and were mostly too high, most of all in the magnets Fe and FeSn, at 1.7 and 2.6 times the measured."}, "notes": ["BoltzTraP2 interpolated the bands from 1117 irreducible k-points. The sums over the Fermi surface are at 300 K, without spin–orbit coupling. The plasma frequency is Drude's, unscreened. All electrons are taken to have one mean free path λ, which isn't calculated. Correlations that make electrons heavier are left out.", "These are the figures of the magnetic order that is given, and can change much with that order.", "The remaining notes are on the crystal's structure and ground state.", "r²SCAN puts the magnetic metals Cr, Fe and Co too low in energy beside many of their compounds, so one that has been made can seem unstable, most of all where that element is among its competing phases.", "r²SCAN can give a metal moments that are too large, or that the real one lacks, and can choose the wrong order."], "values": {"plasma_frequency_eV": 2.63, "rms_fermi_velocity_1e5_m_per_s": 2.1, "resistivity_times_mean_free_path_1e-16_ohm_m2": 16.5, "lowest_plasma_frequency_eV": 2.26, "highest_plasma_frequency_eV": 2.8, "resistivity_times_mean_free_path_along_best_axis_1e-16_ohm_m2": 14.8, "resistivity_times_mean_free_path_along_worst_axis_1e-16_ohm_m2": 21.3, "spin_polarisation_of_current_percent": 3}, "structure": {"cell": {"a": 4.836, "c": 7.887}, "sites": [["Nb", "2d", "1/3", "2/3", 0.067], ["W", "2d", "1/3", "2/3", 0.4479], ["Fe", "1a", 0, 0, 0], ["Fe", "1b", 0, 0, 0.5], ["Fe", "6i", 0.1693, 0.8307, 0.7479]], "relaxed_in": "r²SCAN", "starting_structure": "a guess, made by putting other elements into another crystal's structure, and relaxing or resizing it with learned potentials"}, "ground_state": {"method": "r²SCAN", "program": "dft", "energy_above_hull_meV_per_atom": 84, "magnetic_order": "ferromagnetic"}, "notes_on_the_results": {"notes": ["The plasma frequency is 2.80 eV in the ab plane and 2.26 along c, with a root mean square of 2.63.", "The resistivity times λ is 14.8 × 10⁻¹⁶ Ω m² in the ab plane and 21.3 along c, with a harmonic mean of 16.5.", "The mean plasma frequency is 1.89 eV for the majority spin and 1.83 eV for the minority spin, which add in squares. In these sums the two spins have 0.52 and 0.28 states per eV and atom, with root-mean-square velocities of 1.87 and 2.48 × 10⁵ m/s. With one relaxation time, the current's spin polarisation is 3%, in favour of the majority spin."]}, "run_times": {"this_property": ["r²SCAN single point with band energies, 11 runs (12 atoms, 800 k-points, spin-polarised): from 22 s (bands at 69 k-points) to 46 s (bands at 320 k-points) on 16 vCPUs (AMD EPYC), summing to 6.2 min.", "BoltzTraP2, band interpolation and Boltzmann transport, 4 runs (12 atoms, 18 bands): from 5 s (69 irreducible k-points) to 14 s (1,117 irreducible k-points) on 4 vCPUs (Intel Xeon), summing to 32 s.", "Together these used 1.7 vCPU-hours."]}}